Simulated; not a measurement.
{"formula": "Hf2RhAu3", "space_group": "P4mm", "property": "electron–phonon coupling and superconductivity", "method": {"name": "Harmonic phonons and their coupling to the electrons by linear response in PBEsol, with spin–orbit coupling, and then the isotropic Eliashberg equations, with an assumed μ* of 0.13, the conventional value (arXiv:cond-mat/9604124), which we take at the phonons' root mean square energy", "program": "dft", "known_error": "In our tests on 11 heavy superconductors it gave 0.4 to 3.4 times the measured transition temperatures, and typically 0.8 times."}, "notes": ["The mesh of phonons stands for a supercell 13 Å wide. The electrons' smearing of 0.4 eV, with which the phonons were calculated, can hide a weak charge-density wave. For the sums over the Fermi surface, the phonons and their coupling were interpolated onto a much denser mesh.", "Our own script gets the gap at 0 K, which is Δ and not 2Δ, from the isotropic transition by Mitrović's fit, the coherence length from that gap, and the penetration depth from λ and the plasma energy, as means over directions for a crystal without defects.", "It's in PBEsol since we don't run r²SCAN's linear response with spin–orbit coupling."], "caution": "Some of these results are doubtful; see the notes after them.", "values": {"electron_phonon_coupling_lambda": 0.5, "lambda_by_the_element_that_moves": {"Hf": 0.13, "Rh": 0.1, "Au": 0.27}, "three_lowest_branches_share_of_lambda_percent": 53, "most_strongly_coupled_share_of_the_zone_that_gives_half_of_lambda_percent": 31, "superconducting_temperature_K": 0.51, "superconducting_temperature_at_other_mu_star_K": {"0.10": 0.89, "0.16": 0.26}, "superconducting_temperature_anisotropic_K": 0.86, "superconducting_temperature_by_mcmillans_formula_K": 0.64, "superconducting_temperature_by_allen_and_dynes_formula_K": 0.65, "superconducting_gap_meV": 0.077, "london_penetration_depth_nm": 75, "coherence_length_nm": 700, "sommerfeld_coefficient_with_phonon_enhancement_mJ_per_K2_per_mol_of_formula_units": 9.8, "states_of_both_spins_at_fermi_level_per_eV_per_atom": 0.46, "plasma_energy_eV": 3.2, "root_mean_square_fermi_speed_1e6_m_per_s": 0.39, "coupling_weighted_logarithmic_mean_phonon_energy_meV": 7.3, "coupling_weighted_root_mean_square_phonon_energy_meV": 10, "lambda_times_mean_square_phonon_energy_meV2": 55, "phonon_energy_below_which_half_of_lambda_lies_meV": 8.0, "highest_phonon_energy_meV": 23}, "structure": {"cell": {"a": 3.504, "c": 8.684}, "sites": [["Hf", "1a", 0, 0, 0], ["Hf", "1b", 0.5, 0.5, 0.4803], ["Rh", "1a", 0, 0, 0.331], ["Au", "1a", 0, 0, 0.6572], ["Au", "1b", 0.5, 0.5, 0.1583], ["Au", "1b", 0.5, 0.5, 0.8291]], "relaxed_in": "r²SCAN", "starting_structure": "a calculated one from the Open Quantum Materials Database"}, "ground_state": {"method": "r²SCAN", "program": "dft", "energy_above_hull_meV_per_atom": 0, "magnetic_order": "none"}, "notes_on_the_results": {"notes": ["The values aren't for the structure given, but for the one to which it relaxes again in PBEsol without spin–orbit coupling, where its volume is 2.0% smaller.", "The anisotropic transition temperature is from equations that let the gap vary over the Fermi surface, and follow the density of states away from the Fermi level. At a quarter of that temperature, the middle 90% of the states at the Fermi level have gaps of 0.029 to 0.165 meV, a spread of 136% of their mean. With a transition under 1 K, that spread is unsure, and isn't among the values.", "With an eighth of the points on the mesh for the Fermi surface, λ comes out 2% higher, and the transition within 0.1 K. The full mesh's density of states is within 3% of the converged one. The phonons' own mesh wasn't refined. At q = (0, 0, 0.5), q = (0.5, 0, 0.5) and q = (0.5, 0.5, 0.5) in the reciprocal axes of the cell that is given, where a distortion would double the primitive cell, the phonons are merely interpolated, so an instability there could be missed."]}, "run_times": {"this_property": ["PBEsol single point, 2 runs (6 atoms): 6 s (100 k-points) and 9 s (784 k-points) on 4 vCPUs.", "PBEsol relaxation (6 atoms, 384 k-points, 5 steps): 19 s on 4 vCPUs (Intel Xeon 6975P-C).", "PBEsol+SOC DFPT electron–phonon coupling with its ground state, Boltzmann resistivity and Eliashberg equations (6 atoms, 432 k-points, 16-point q-mesh, 8,192-point fine k- and q-mesh): 2.2 h on 60 vCPUs (Intel Xeon).", "Together these used 132 vCPU-hours."]}}